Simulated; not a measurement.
{"formula": "Cs3In2Sb3", "space_group": "Cmcm", "property": "relaxed structure and formation energy", "method": {"name": "r²SCAN+rVV10", "program": "dft"}, "notes": ["The values with spin–orbit coupling rest on a further run, with no atom moved. All the others leave it out.", "The hull is built from a list of measured and predicted phases of these elements, in the same method. Most of those were relaxed by a learned potential and then loosely by DFT, which in a few left the potential's cell as it was.", "A label such as Cs1 counts that element's sites, in the structure's order.", "The formation energy is relative to bcc Cs, fcc In and rhombohedral Sb.", "Our list of phases has no other structure of this formula, so none was compared."], "caution": "Some of these results are doubtful; see the notes after them.", "structure": {"cell": {"a": 4.875, "b": 15.256, "c": 16.87}, "sites": [["Cs", "4c", 0, 0.1299, 0.25], ["Cs", "8f", 0, 0.442, 0.1101], ["In", "8f", 0, 0.2603, 0.5945], ["Sb", "4c", 0, 0.824, 0.25], ["Sb", "8f", 0, 0.1444, 0.0427]], "relaxed_in": "r²SCAN+rVV10", "before_relaxation": {"source": "a calculated one from the Alexandria database", "space_group": "Cmcm", "cell": {"a": 4.959, "b": 15.943, "c": 17.112}, "sites": [["Cs", "4c", 0, 0.1418, 0.25], ["Cs", "8f", 0, 0.4373, 0.1105], ["In", "8f", 0, 0.2599, 0.5935], ["Sb", "4c", 0, 0.8234, 0.25], ["Sb", "8f", 0, 0.1463, 0.0432]]}}, "values": {"formation_energy_eV_per_atom": -0.537, "energy_above_hull_meV_per_atom": 27, "cohesive_energy_eV_per_atom": 2.54, "band_gap_eV": 0.28, "gap_is_direct": true, "least_direct_gap_eV": 0.28, "density_g_per_cm3": 5.26, "volume_Å3_per_atom": 39.21, "magnetic_order": "none", "formation_energy_with_spin_orbit_eV_per_atom": -0.541, "band_gap_with_spin_orbit_eV": 0.21, "least_direct_gap_with_spin_orbit_eV": 0.21, "dimensions_of_bonding": 3, "is_polar": false, "nearest_neighbours_Å": {"In–Sb": 2.91, "Cs–Sb": 3.5}, "neighbours": {"Cs1": "4 Sb (2 at 3.50 and 2 at 3.84 Å), 4 In at 3.95 Å and 4 Cs at 4.44 Å", "Cs2": "6 Sb (2 at 3.79, 2 at 3.84 and 2 at 4.09 Å), 2 In at 3.94 Å and 4 Cs (1 at 4.11, 2 at 4.44 and 1 at 4.72 Å) [2 more In at 4.43 to 4.55 Å]", "In": "4 Sb (1 at 2.91, 1 at 2.92 and 2 at 2.97 Å) and 4 Cs (2 at 3.94 and 2 at 3.95 Å)", "Sb1": "2 In at 2.92 Å (128° apart) and 6 Cs at 3.84 Å", "Sb2": "3 In (1 at 2.91 and 2 at 2.97 Å) and 5 Cs (1 at 3.50, 2 at 3.79 and 2 at 4.09 Å) [1 more Cs at 4.68 Å]"}, "lowest_mixture_of_other_formulas": [{"formula": "CsInSb", "space_group": "C2/m", "share_of_atoms": 0.75, "formation_energy_eV_per_atom": -0.545, "structure_is_by_analogy": true}, {"formula": "CsSb", "space_group": "P2_12_12_1", "share_of_atoms": 0.25, "formation_energy_eV_per_atom": -0.621, "structure_is_from": "the Materials Project"}], "energy_above_that_mixture_meV_per_atom": 27}, "notes_on_the_results": {"notes": ["DFT reaches this structure both by itself and after a learned potential has taken the relaxation's first steps. No distortion of lower symmetry was looked for, except any that an order of spins or orbitals brings, so the crystal may be unstable against one.", "With a gap as narrow as this crystal's, r²SCAN+rVV10 can put the wrong valley lowest, as it does in Ge.", "The relaxed crystal is itself among the listed phases, one from Alexandria.", "No moments survive from a start with parallel spins.", "The band gap is direct, at a point near k = (0, 0.04, 0.11). Here k is in the reciprocal axes of the conventional cell.", "Spin–orbit coupling changes the gap by at most a third, and on average narrows the direct gaps by under a third of the least one, so the bands are taken not to be inverted by it.", "In r²SCAN+rVV10, a gap as narrow as this crystal's is often half the real one, or less."], "on_the_method": {"known_error": "On compounds with a large volume per atom in our tests, it missed measured formation enthalpies by 0.06 eV per atom and volumes by 1.7% on average. Its competing phases and elements may have used any of our builds. Put on one zero, their energies agreed within 0.13 meV per atom in nine of ten, but about one magnetic run in fifty ended in another state."}}, "run_times": {"relaxation_and_ground_state": ["The learned potential PET-MAD, first guess at the structure, which DFT may not use (16 atoms): 12 s on 4 vCPUs (AMD EPYC).", "r²SCAN+rVV10 single point, 5 runs (16 atoms): from 13 s (24 k-points, light settings) to 26 s (24 k-points, spin-polarised, light settings) on 4 vCPUs (AMD EPYC), summing to 83 s.", "r²SCAN+rVV10 relaxation, 3 runs (16 atoms): from 8 s (20 k-points, 5 steps) to 34 s (40 k-points, 9 steps) on 16 vCPUs (Intel Xeon), summing to 58 s.", "r²SCAN+rVV10 single point with band energies, 4 runs (16 atoms, 40 k-points): from 9 s (bands at 50 k-points) to 13 s (bands at 18 k-points) on 16 vCPUs, summing to 42 s.", "r²SCAN+rVV10+SOC single point with band energies, 2 runs (16 atoms, 24 k-points): 28 s (bands at 12 k-points) and 29 s (with a search for the band edges over many further k-points) on 16 vCPUs (Intel Xeon).", "Together these used 48 vCPU-minutes."]}}